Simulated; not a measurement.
{"formula": "Y2Au2Al", "space_group": "P4/mbm", "property": "relaxed structure and formation energy", "method": {"name": "r²SCAN", "program": "our DFT code", "known_error": "On alloys and other crystals with few anions or none in our tests, it missed measured formation enthalpies by 0.05 eV per atom and volumes by 1.5% on average. Its competing phases and elements may have used any of our builds. Put on one zero, their energies agreed within 0.13 meV per atom in nine of ten, but about one magnetic run in fifty ended in another state."}, "notes": ["A learned potential took the relaxation's first steps, and DFT finished it. No distortion of lower symmetry was looked for, except any that an order of spins or orbitals brings, so the crystal may be unstable against one.", "The values with spin–orbit coupling rest on a further run, with no atom moved. All the others leave it out. In our tests on six compounds, our DFT code and VASP differed by 0.01 eV per atom on average in the coupling's effect on the formation energy.", "The hull is built from a list of measured and predicted phases of these elements, in the same method. Most of those were relaxed by a learned potential and then loosely by DFT, which in a few left the potential's cell as it was.", "In our tests the cohesive energies of 22 transition metals missed by 0.4 eV per atom on average, and a compound carries its elements' errors in proportion.", "The states at the Fermi level are averaged over about 0.1 eV.", "The formation energy is relative to hcp Y (ferromagnetic in r²SCAN, unlike the real metal; the moments lower that metal by about 40 meV per Y atom), fcc Au and fcc Al.", "Our list of phases has no other structure of this formula, so none was compared."], "structure": {"cell": {"a": 7.609, "c": 3.897}, "sites": [["Y", "4g", 0.1707, 0.6707, 0], ["Au", "4h", 0.3669, 0.8669, 0.5], ["Al", "2b", 0, 0, 0.5]], "relaxed_in": "r²SCAN", "before_relaxation": {"source": "a calculated one from the Alexandria database", "space_group": "P4/mbm", "cell": {"a": 7.7, "c": 3.874}, "sites": [["Y", "4g", 0.1695, 0.6695, 0], ["Au", "4h", 0.3668, 0.8668, 0.5], ["Al", "2b", 0, 0, 0.5]]}}, "values": {"formation_energy_eV_per_atom": -0.813, "energy_above_hull_meV_per_atom": 100, "cohesive_energy_eV_per_atom": 4.55, "band_gap_eV": 0.0, "states_at_fermi_level_per_eV_per_atom": 0.65, "unenhanced_sommerfeld_coefficient_mJ_per_K2_per_mol_of_atoms": 1.54, "density_g_per_cm3": 8.81, "volume_Å3_per_atom": 22.56, "magnetic_order": "none", "formation_energy_with_spin_orbit_eV_per_atom": -0.845, "band_gap_with_spin_orbit_eV": 0.0, "states_at_fermi_level_with_spin_orbit_per_eV_per_atom": 0.65, "dimensions_of_bonding": 3, "is_polar": false, "nearest_neighbours_Å": {"Au–Au": 2.86, "Y–Au": 2.87, "Au–Al": 2.97}, "neighbours": {"Y": "6 Au (2 at 2.87 and 4 at 3.04 Å), 4 Al at 3.43 Å and 1 Y at 3.67 Å", "Au": "1 Au at 2.86 Å, 6 Y (2 at 2.87 and 4 at 3.04 Å) and 2 Al at 2.97 Å", "Al": "4 Au at 2.97 Å and 8 Y at 3.43 Å"}, "shortest_distances_of_other_pairs_Å": {"Al–Al": 3.9}, "lowest_mixture_of_other_formulas": [{"formula": "YAuAl", "space_group": "Pnma", "share_of_atoms": 0.6, "formation_energy_eV_per_atom": -0.885, "structure_is_from": "the Materials Project"}, {"formula": "YAu", "space_group": "Cmcm", "share_of_atoms": 0.4, "formation_energy_eV_per_atom": -0.957, "structure_is_from": "the Materials Project"}], "energy_above_that_mixture_meV_per_atom": 100}, "notes_on_the_results": {"notes": ["The relaxed crystal is itself among the listed phases, one built by analogy with a form of Y₂Au₂In.", "No lower state came from starting with parallel or opposed spins."]}, "run_times": {"relaxation_and_ground_state": ["The learned potential PET-MAD, first guess at the structure, which DFT may not use (10 atoms): 10 s on 4 vCPUs (AMD EPYC).", "Our DFT code, r²SCAN single point, 9 runs (10 atoms): from 11 s (160 k-points, light settings) to 55 s (160 k-points, spin-polarised, light settings) on 4 vCPUs (Intel Xeon), summing to 3.8 min.", "Our DFT code, r²SCAN single point, 3 runs (20 atoms, 96 k-points, spin-polarised, light settings): 10 to 14 s each on 16 vCPUs, summing to 37 s.", "Our DFT code, r²SCAN relaxation (10 atoms, 160 k-points, 5 steps): 26 s on 4 vCPUs (Intel Xeon).", "Our DFT code, r²SCAN relaxation (10 atoms, 400 k-points, 5 steps): 7 s on 16 vCPUs (AMD EPYC).", "Our DFT code, r²SCAN single point with band energies (10 atoms, 192 k-points, bands at 119 k-points): 12 s on 16 vCPUs (Intel Xeon).", "Our DFT code, r²SCAN single point with density of states (10 atoms, 108 k-points, 864-point k-mesh for the density of states): 27 s on 4 vCPUs (Intel Xeon).", "Our DFT code, r²SCAN+SOC single point with density of states (10 atoms, 108 k-points, 864-point k-mesh for the density of states): 14 s on 16 vCPUs (AMD EPYC).", "Together these used 38 vCPU-minutes."]}}